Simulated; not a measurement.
{"formula": "AgSn2Sb3", "space_group": "Cc", "property": "surface energy and work function", "of": {"face": "(0 1 0)", "termination": "half a plane of Sn2Sb2, with AgSnSb2 at 2.34 Å beneath it as cut"}, "method": {"name": "r²SCAN+rVV10 on a slab", "program": "dft", "known_error": "In our r²SCAN tests, work functions were 0.2 eV too low on average and up to 0.7 (37 faces of 16 crystals), and five elements' mean surface energies within 21% of measurement; compounds' are untested."}, "notes": ["The surface stress is rough: in our test on one face of a metal, it went from 0.8 to 1.9 N/m with the mesh and the thickness.", "The cut leaves half of one plane on each side, and a face that ends in a whole plane can have very different values.", "The cut breaks 6.8 Sn–Sb (2.85 to 2.87 Å) and 3.4 Ag–Sb (2.70 Å) bonds per nm², for the two new faces together.", "The slab is bare and stoichiometric. A learned potential (PET-OMat) chose its cut and starting positions, from which r²SCAN+rVV10 relaxed it. A reconstruction may have been missed, and no other thickness was tried.", "The values leave out spin–orbit coupling."], "caution": "Some of these results are doubtful; see the notes after them.", "structure": {"cell": {"a": 7.872, "b": 13.724, "c": 7.896, "beta": 109.16}, "sites": [["Ag", "4a", 0, 0.0844, 0], ["Sn", "4a", 0.0063, 0.2501, 0.5143], ["Sn", "4a", 0.0258, 0.4186, 0.0154], ["Sb", "4a", 0.3671, 0.0812, 0.1329], ["Sb", "4a", 0.3913, 0.2535, 0.6302], ["Sb", "4a", 0.4017, 0.423, 0.1416]], "relaxed_in": "r²SCAN+rVV10", "starting_structure": "a calculated one from the Alexandria database", "slab": {"atoms": 24, "thickness_A": 13.7, "surface_cell": {"a": 7.87, "b": 7.9, "gamma": 109.2}}}, "values": {"surface_energy_J_per_m2": 0.65, "work_function_eV": 4.76, "tensile_surface_stress_averaged_over_directions_N_per_m": 1.1, "outer_atoms_move_out_from_slab_middle_A": {"Sn": -1.57, "Sb": -0.71}}, "ground_state": {"method": "r²SCAN+rVV10", "program": "dft", "energy_above_hull_meV_per_atom": 73, "magnetic_order": "none"}, "notes_on_the_results": {"notes": ["Relaxing moves Sn atoms by up to 1.7 Å, so the values are of a face that has rearranged, and may no longer end as it was cut.", "Another cut of this face gives 0.59 J/m²."]}, "run_times": {"this_property": ["The learned potential PET-OMat, first guess at the structure, which DFT may not use (12 atoms): 8 s on 4 vCPUs (Intel Xeon).", "The learned potential PET-OMat, screening and relaxations of candidate slabs, 4 runs (at most 112 atoms): from 45 s (1 face) to 6.9 min (14 faces) on 16 vCPUs (AMD EPYC), summing to 10 min.", "r²SCAN+rVV10 relaxation in a fixed cell, 5 runs (cell with vacuum): from 57 s (24 atoms, 25 k-points, 6 steps) to 3.4 min (48 atoms, 12 k-points, 8 steps) on 16 vCPUs (AMD EPYC), summing to 10 min.", "r²SCAN+rVV10 single point, 9 runs: from 38 s (12 atoms, 441 k-points) to 3.4 min (48 atoms, 24 k-points, cell with vacuum) on 16 vCPUs, summing to 13 min.", "r²SCAN+rVV10 single point with band energies (24 atoms, 42 k-points, bands at 17 k-points, cell with vacuum): 4.8 min on 16 vCPUs (Intel Xeon).", "Together these used 10 vCPU-hours.", "These runs were for 5 cuts of its faces together."]}}